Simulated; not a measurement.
{"formula": "Li4CoFe3(PO4)4", "space_group": "Pm", "property": "magnetic ground state among collinear orders", "method": {"name": "r²SCAN+U (U = 2.3 eV on Co and 2.5 eV on Fe)", "program": "dft", "known_error": "On oxides and halides with a U in our tests, it told rightly whether a magnet has a net moment or is an antiferromagnet in 158 of 184, missed measured ordered moments by 0.3 μB on average, and gave an order to 10 of 11 that really have none. Its competing phases and elements may have used any of our builds. Put on one zero, their energies agreed within 0.13 meV per atom in nine of ten, but about one magnetic run in fifty ended in another state."}, "notes": ["The moments are spins alone, and a site's is that within a sphere whose radius is about 0.4 of its atom's shortest bond.", "A label such as Fe1 counts that element's sites, in the structure's order.", "In our tests on oxides, the gap in r²SCAN with a U missed measured ones by 0.5 eV on average, and was about as often too wide as too narrow."], "caution": "Some of these results are doubtful; see the notes after them.", "structure": {"cell": {"a": 4.692, "b": 5.99, "c": 10.281, "beta": 90.09}, "sites": [["Li", "2c", 0, 0.2509, 0], ["Li", "2c", 0.4988, 0.2507, 0.4963], ["Co", "1a", 0.5197, 0, 0.2162], ["Fe", "1a", 0.9708, 0, 0.7178], ["Fe", "1b", 0.0284, 0.5, 0.2789], ["Fe", "1b", 0.4716, 0.5, 0.7804], ["P", "1a", 0.0811, 0, 0.4029], ["P", "1a", 0.4166, 0, 0.9063], ["P", "1b", 0.5847, 0.5, 0.0933], ["P", "1b", 0.9158, 0.5, 0.592], ["O", "1a", 0.2056, 0, 0.5415], ["O", "1a", 0.2902, 0, 0.0447], ["O", "1a", 0.7411, 0, 0.905], ["O", "1a", 0.7568, 0, 0.3992], ["O", "1b", 0.2405, 0.5, 0.5933], ["O", "1b", 0.26, 0.5, 0.0935], ["O", "1b", 0.7116, 0.5, 0.9549], ["O", "1b", 0.7889, 0.5, 0.4538], ["O", "2c", 0.2175, 0.2034, 0.3317], ["O", "2c", 0.2832, 0.2041, 0.8347], ["O", "2c", 0.7176, 0.2948, 0.1644], ["O", "2c", 0.7829, 0.2957, 0.6635]], "relaxed_in": "r²SCAN+U (U = 2.3 eV on Co and 2.5 eV on Fe)", "starting_structure": "a calculated one from the Materials Project"}, "values": {"magnetic_order": "ferrimagnetic", "kind_of_order_is_decided_in_this_method": true, "net_moment_μB_per_formula_unit": 1.0, "magnetisation_T": 0.04, "site_moments_μB": {"Co": -2.63, "Fe1": -3.45, "Fe2": 3.45, "Fe3": 3.46}, "list_of_orders": [{"order": "the ground state's order (spins opposed in all of the Co–Fe2 pairs at 3.83 Å, all of the Fe1–Fe3 pairs at 3.86 Å, all of the Co–Fe3 pairs at 5.39 Å, all of the Fe1–Fe2 pairs at 5.42 Å and none of the Co–Fe1 pairs at 5.55 Å)", "energy_meV_per_magnetic_atom": -11.3}, {"order": "spins opposed in all of the Co–Fe2 pairs at 3.83 Å, all of the Fe1–Fe3 pairs at 3.86 Å, all of the Co–Fe3 pairs at 5.39 Å, none of the Fe1–Fe2 pairs at 5.42 Å and none of the Co–Fe1 pairs at 5.55 Å", "energy_meV_per_magnetic_atom": -10.2}, {"order": "spins opposed in all of the Co–Fe2 pairs at 3.83 Å, all of the Fe1–Fe3 pairs at 3.86 Å, none of the Co–Fe3 pairs at 5.39 Å, all of the Fe1–Fe2 pairs at 5.42 Å and all of the Co–Fe1 pairs at 5.55 Å", "energy_meV_per_magnetic_atom": -9.9}, {"order": "Co opposed to Fe (spins opposed in all of the Co–Fe2 pairs at 3.83 Å, none of the Fe1–Fe3 pairs at 3.86 Å, all of the Co–Fe3 pairs at 5.39 Å, none of the Fe1–Fe2 pairs at 5.42 Å and all of the Co–Fe1 pairs at 5.55 Å)", "energy_meV_per_magnetic_atom": -4.9}, {"order": "parallel spins", "energy_meV_per_magnetic_atom": 0}]}, "ground_state": {"method": "r²SCAN+U", "program": "dft", "energy_above_hull_meV_per_atom": 1}, "notes_on_the_results": {"notes": ["By their coarse meshes of k-points, the list's energies can be several meV off.", "Spins are opposed in all of the Co–Fe2 pairs at 3.83 Å and in all of the Fe1–Fe3 pairs at 3.86 Å.", "This is the lowest state found from 35 collinear starts. The list's distances and energies, per Co or Fe atom, are from rougher runs with fewer k-points, on the structure relaxed from parallel spins. With the full k-points, and relaxed only where that promised a gain, this state lies 11.3 meV per Co or Fe atom below parallel spins. Relaxing this order promised next to no gain, so its structure is the one to which the parallel start relaxed. The list leaves out further states, from −8.8 up.", "The electrons with a U may settle in several states, and this is the lowest that a search found in this cell."]}}